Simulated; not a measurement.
{"formula": "NaLiCaCl4", "space_group": "Imma", "property": "Bader charges", "method": {"name": "r²SCAN+rVV10, with Bader's analysis of the density", "program": "our DFT code", "known_error": "In our tests on over 100 crystals, our DFT code's and VASP's mean charges of an element differed by 0.01 e in the median, and by about 0.3 e at most, in perchlorates, where our DFT code's match a calculation with all the electrons."}, "notes": ["A Bader charge is not an oxidation state: in a salt it's usually smaller, and in an alloy it also counts how the atoms share the space.", "Our own script averages the atoms' charges, and gives any maximum of the density on a bond between two like atoms of a non-metal or metalloid to those atoms.", "The remaining notes are on the crystal's structure and ground state.", "The gap of a halide in r²SCAN+rVV10 is typically 25 to 35% too narrow, by our tests."], "values": {"mean_charges_e": {"Na": 0.88, "Li": 0.91, "Ca": 1.59, "Cl": -0.84}, "mean_basin_volumes_Å3": {"Na": 8.8, "Li": 3.9, "Ca": 12.9, "Cl": 35.2}}, "structure": {"cell": {"a": 7.644, "b": 7.973, "c": 11}, "sites": [["Na", "4c", 0.25, 0.25, 0.25], ["Li", "4e", 0, 0.25, 0.6388], ["Ca", "4a", 0, 0, 0], ["Cl", "8h", 0, 0.0027, 0.2456], ["Cl", "8i", 0.2457, 0.25, 0.9984]], "relaxed_in": "r²SCAN+rVV10", "starting_structure": "a calculated one from the Alexandria database"}, "ground_state": {"method": "r²SCAN+rVV10", "program": "our DFT code", "energy_above_hull_meV_per_atom": 24, "magnetic_order": "none"}, "run_times": {"this_property": ["Our DFT code, r²SCAN+rVV10 single point with Bader charges (14 atoms, 5×5×5 k-mesh): 36 s on 4 vCPUs (Intel Xeon)."]}}